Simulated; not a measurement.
{"property": "binding energies and charge levels of a defect pair", "host": "SiGe, ordered as zinc blende (the real alloy is random)", "formula": "SiGe", "space_group": "F-43m", "defect": "B on a site of Ge next to Sn on a site of Ge", "symbol": "B_Ge–Sn_Ge", "method": "The defects' values and the gaps are calculated by DFT, and not measured. The main ones are the hybrid HSE06's, with r²SCAN's beside them where those were obtained. The program is the DFT code, a plane-wave PAW code, at 420 eV, with one mean-value k-point in each supercell. In every functional the cell is held at r²SCAN's lattice, and the host's sites and the distances between them are r²SCAN's. At each charge r²SCAN relaxed many starts in the small cell (sites, bonds made or broken, spins and random moves), and the best of those in the main cell. HSE06 then relaxed the best few at the charges that might be stable, with further starts where a carrier might settle on one atom. In the main cell the lowest states' energies add r²SCAN's change from that k-point to a 2×2×2 mesh. Charged cells have Kumagai and Oba's correction (Phys. Rev. B 89, 195205), by our own code, with the static permittivity. Band edges are the perfect crystal's in the same functional, a hybrid's from a coarse mesh plus r²SCAN's change to a fine one, and they aren't shifted to the measured gap. As a check of the size, r²SCAN's lowest structures were relaxed again in the large cell. There is no spin–orbit coupling, dispersion term or vibrational energy. Each run's spin is collinear and fixed. Open shells with no net spin were tried only on dangling bonds in a covalent crystal, or where some moments had turned over by themselves. Holes on separate anions were mostly tried only with parallel spins, so their net spin is undecided.", "known_error": "Against 60 measured levels of pairs, most of them in Si and none a deep one in an oxide, this method's HSE06 missed by 0.09 eV on average and by at most 0.42, so close levels or spins may be in the wrong order, and 14 of the 60 came out metastable or at or beyond a band's edge. Against 18 measured binding energies HSE06 missed by 0.21 eV on average and by at most 0.74, nearly always binding too strongly. Other functionals' values weren't checked against measurements. Levels in wide-gap oxides and nitrides are probably less sure, since they move with the share of exact exchange. The large cell moved about 95% of r²SCAN's levels and bindings by 0.09 eV or less, though it tends to move a layered host's further. Searching 61 defects again, with three times the random moves, found a lower state in HSE06 for 5 of them, by 0.2 to 0.5 eV, and at 7 of 183 stable charges.", "definitions": "The two parts are nearest neighbours of their kinds of site, and an interstitial lies beside its partner or on an atom beside it. A binding energy is the separate parts' energy less the pair's, so it's positive where they attract. At a fixed charge the parts share it in the cheapest way that their counted states allow, which may leave a hole (h⁺) or an electron (e⁻) to the crystal. At a given Fermi level each has its own stable charge, and electrons come and go at that level. A neutral defect is the lowest of its neutral state and its charged ones with their carriers given to the crystal, at the band's edge or self-trapped. Each charge has the lowest sites, shape and spin that were found for it, so a level may join states on unlike sites. Levels are thermodynamic. Stable charges, structures and unlabelled values are HSE06's. A level at or just beyond an edge is of a localised state, and may lie inside the real gap, above all where HSE06's is too narrow. Another functional's values are for the same charges, from its own valence band, and may lie outside its own gap. They're left out where no such state was obtained in it, or its lowest isn't counted. A state isn't counted if a carrier has over 30% of its weight spread on the far half of the atoms, so shallow, hydrogen-like levels are missing, and such a donor or acceptor shows as charged across the gap. Nor is one in which the host breaks down at an extreme charge, by joining its anions with more holes than the parts bring or by further atoms leaving their sites, though most that have a milder charge's shape do count, as do most pairs with v_O at +2. Such states weren't searched in full. A state's energy is its cell's less the perfect cell's, with its electrons exchanged at the valence band's top and no reservoir for its atoms. Its nearest atoms are in Å from its middle. An atom's moment is the spin in its share of the cell, which can be a neighbour's dangling bond's. A small v is a vacancy.", "notes_with_values_in_HSE06_unless_they_name_another_method": ["Some of these results are doubtful; see the notes after them."], "band_gap_eV": {"HSE06": 1.1, "r2SCAN": 0.77}, "binding_energies": {"at_fixed_charge": [{"reaction": "B_Ge(-1) + Sn_Ge(0) → B_Ge–Sn_Ge(-1)", "binding_eV": {"HSE06": 0.06, "r2SCAN": 0.06, "r2SCAN_in_the_large_cell": 0.05}}], "by_fermi_level_in_HSE06": [{"fermi_level": "the valence band's top", "reaction": "B_Ge(-1) + Sn_Ge(0) → B_Ge–Sn_Ge(-1)", "binding_eV": {"HSE06": 0.06}}, {"fermi_level": "mid-gap", "reaction": "B_Ge(-1) + Sn_Ge(0) → B_Ge–Sn_Ge(-1)", "binding_eV": {"HSE06": 0.06}}, {"fermi_level": "the conduction band's bottom", "reaction": "B_Ge(-1) + Sn_Ge(0) → B_Ge–Sn_Ge(-1)", "binding_eV": {"HSE06": 0.06}}], "between_neutral_defects_in_HSE06": {"binding_eV": {"HSE06": 0.06}, "with_their_carriers_in_the_crystal": ["B_Ge–Sn_Ge(-1)", "B_Ge(-1)"]}, "further_apart_in_r2SCAN": {"charge": -1, "about": "Some pairings beyond nearest neighbours, on the nearest pair's kinds of site, each relaxed once at its spin, with no search. A negative energy means that it's bound more strongly.", "pairings": [{"sites_apart_Å": 5.55, "energy_above_the_nearest_pair_eV": {"r2SCAN": 0.04}}]}}, "stable_charges_in_HSE06": [-1], "charge_transition_levels": [], "parts_alone": {"B_Ge": {"stable_charges_in_HSE06": [-1], "charge_transition_levels": []}, "Sn_Ge": {"stable_charges_in_HSE06": [0], "charge_transition_levels": []}}, "states": [{"method": "HSE06, with r²SCAN's change to the finer mesh in its energy", "charge": -1, "stable_for_fermi_levels_eV": [0.0, 1.1], "net_spin_μB": 0, "structure": "One B lies on a 4-fold site of Ge, with 4 Si at 2.07 to 2.09 Å. One Sn lies on a 4-fold site of Ge, with 4 Si at 2.54 to 2.56 Å. Those two atoms are 3.88 Å apart.", "energy_eV": {"HSE06": 2408.8}, "of_which_Kumagai_Oba_correction_eV": 0.103, "nearest_atoms": ["B 0.01 1.37 -1.37", "Sn -0.01 -1.37 1.37", "Si -1.26 0.21 -0.21", "Si -1.19 2.57 -2.57", "Si 1.21 0.14 -2.55", "Si 1.21 2.55 -0.14", "Si 1.47 -2.88 -0.03", "Si 1.47 0.03 2.88", "Si -1.44 -2.86 2.86"]}], "search": {"charges_tried": [-3, -2, -1, 0, 1], "r2SCAN_relaxations_in_the_small_cell": 134, "r2SCAN_relaxations_in_the_main_cell": 6, "HSE06_relaxations": 1}, "host_crystal": {"lattice": "relaxed in r²SCAN", "primitive_cell_Å": ["2.7725 -2.7725 0.0000", "-2.7725 0.0000 -2.7724", "2.7725 2.7725 0.0000"], "atoms_Å": ["Ge 2.7725 2.7725 0.0000", "Si 1.3863 -1.3863 -1.3862"], "static_permittivity_in_r2SCAN_xx_yy_zz": [13.0, 13.0, 13.0], "supercells": {"small": {"atoms": 64, "nearest_image_Å": 11.1}, "main": {"atoms": 216, "nearest_image_Å": 16.6, "matrix": [[3, 6, 3], [3, 0, 3], [3, 0, -3]], "k_point": [0.23, -0.23, -0.25]}, "large": {"atoms": 512, "nearest_image_Å": 22.2}}}, "notes_on_the_results": {"notes_with_values_in_HSE06_unless_they_name_another_method": ["B_Ge–Sn_Ge(-1) is metastable: in r²SCAN the same atoms are 0.12 eV lower as another defect, which isn't counted and wasn't itself searched. There: One Si lies on a 4-fold site of Ge, with 4 Si at 2.36 to 2.40 Å. One B lies on a 4-fold site of Ge, with 4 Si at 2.09 to 2.10 Å. One Sn lies on a 4-fold site of Si, with 4 Ge at 2.57 to 2.58 Å.", "Sn_Ge(0) is metastable: in r²SCAN the same atoms are 0.19 eV lower as another defect, which isn't counted and wasn't itself searched. There: One Si lies on a 4-fold site of Ge, with 3 Si at 2.35 Å and 1 Sn at 2.54 Å. One Sn lies on a 4-fold site of Si, with 1 Si at 2.54 Å and 3 Ge at 2.58 Å. Those two atoms are 2.54 Å apart."]}, "run_times": ["search of many r²SCAN relaxations, four at a time, in the small cell, 8 runs (64 atoms): 462 to 1,189 s each on 16 vCPUs (AMD EPYC, Intel Xeon).", "r²SCAN relaxation, in the main cell, 8 runs: 5 to 8 s each on one H100.", "HSE06 band edges, in the primitive cell (2 atoms): 12 s on 32 vCPUs (AMD EPYC).", "r²SCAN band edges, in the primitive cell, 2 runs (2 atoms): 7 to 19 s each on 32 vCPUs (AMD EPYC).", "HSE06 relaxation, in the main cell, 2 runs: 10 to 12 s each on one H100.", "r²SCAN single point, in the main cell on 2×2×2 k-points, 4 runs: 7 s each on one H100.", "r²SCAN single point, in the main cell: 4 s on one H100.", "r²SCAN relaxation, in the large cell, 2 runs: 13 to 14 s each on one H100."]}